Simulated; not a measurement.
{"step": "HCl* → Cl* + H*", "covered_by": "Cl*, 14 in the cell, or 8.8 a nm²", "face": "MnP-type RhSi(011)", "about": "Part of a network of reactions for the thermal atomic layer deposition of RhSi on itself. The slab was cut from the crystal at rev-vdW-DF2's lattice (a = 5.570, b = 3.107, c = 6.393 Å), and is 7.0 Å thick, with its lowest 50% of atoms held and Si outermost. In rev-vdW-DF2 it had the lowest surface energy of 38 endings of 9 low-index faces that aren't polar, each in its smallest cell, at chemical potentials midway between those of the film's equilibria with its two neighbouring solids. In rev-vdW-DF2's tests of this slab with Cl, CO and an adatom, a finer k-mesh than the energies' moved an energy of adsorption by up to 0.02 eV (1.2%), and more held layers by 0.05 eV (3.8%), where the percentages are of those energies' mean size. The film is taken to be this form of the crystal, though it may grow in another, or be amorphous.", "method": "Plane-wave PAW DFT in our DFT code. rev-vdW-DF2 made the structures and vibrations, from starts that learned potentials proposed, and r²SCAN+rVV10, optB88-vdW and RPBE are single points on those structures. optB88-vdW is close kin to rev-vdW-DF2, so their agreement shows little. RPBE has no dispersion, so it binds large fragments too weakly, to the slab and to each other. A star marks what is adsorbed. Energies are electronic, with no zero-point energy unless they say so. PET-MAD ran with D3 dispersion. The slab is Rh48Si48, with its lowest 48 atoms held, in a cell of 1.58 nm² by 22.5 Å, with a dipole correction. Its k-mesh is 2×2 shifted for structures and 2×2 shifted for energies, which are extrapolated from a Gaussian smearing of 0.2 eV. Each energy had a search for lower electronic states. rev-vdW-DF2's also tested for a magnet, and the other methods have spin only where it found one. In a bond or a structure the slab's atoms are marked (s) and the layer's (l), and z is from the slab's highest atom under the layer alone. Atoms count as bonded within 1.22 times the sum of their covalent radii plus 0.1 Å, and hollows of different stacking aren't told apart. Wavenumbers are with the slab held still, so by the reduced mass the stretch of a bond to one of its atoms is too low, by up to about half where that atom is much the lighter. The layer is held still too, so the stretch of a heavy atom's bond to one of its light atoms can be several times too low. The layer's copies are spectators, and whatever the equation names is added to them. Every structure has that same count, which stay whole on the slab but are arranged anew, and its energy is taken against the layer alone, as its own search arranged it, which needn't be the lowest way. What is added can squeeze the spectators into the rest of a small cell, which can cost more than on a wide face at this coverage. Only a metal atom that is added, bare or in a complex, may bond to spectators, and not if one of its ligands is their like. Any other bond to one counts as another species, and so as another step. Whether such a layer would form, or last at a process's temperature, isn't tested here. Each reactant and product is at its lowest found, in a cell of its own with the whole layer.", "the_layer_alone_in_rev-vdW-DF2": {"copies_by_their_bonds": {"Cl to 1 Si": 8, "Cl to 2 Rh": 6}}, "search": "The learned potential PET-MAD began 18 scans and 40 guesses with the bonds half made, tried tops in 112 further arrangements of the spectators, and refined the lowest. DFT tried 3 of its lowest paths, and a lower one may exist. Moves between sites, of the spectators too, are taken to be faster than the step.", "known_errors": ["Against 15 barriers of small molecules on Ru, Rh, Ir and NiAl, derived from measurements (three are those of functionals that match molecular beams, one of them RPBE), the mean absolute error was 0.41 eV (46% of the mean size) in rev-vdW-DF2, 0.50 (55%) in r²SCAN+rVV10, 0.35 (39%) in optB88-vdW and 0.16 (18%) in RPBE. On average rev-vdW-DF2 put the 7 from the gas 0.56 eV (77%) too low, the 5 splittings on the surface 0.29 eV (31%) too low and the 3 recombinations 0.28 eV (22%) too high. In rev-vdW-DF2, 29 differences between them of over 0.2 eV (0.87 on average) were 58% off, and 86% had the right sign. So rev-vdW-DF2 missed our pass mark (0.2 eV and 25%, with differences under 50% off and 85% right in sign). RPBE met it. Trends between faces are barely tested. No measured case had a halogen, a precursor or a large ligand, or was on Mo or a silicide.", "That check is of clean faces. Among spectators only two values were checked, water's binding among O on Ru and CO's barrier to burning among O on Rh (with 0.44 of a layer, against the measured 0.5), and the mean absolute error was 0.18 eV (20% of the mean size) in rev-vdW-DF2, 0.33 (37%) in r²SCAN+rVV10, 0.18 (21%) in optB88-vdW and 0.27 (30%) in RPBE. These are too few for a pass.", "A lower arrangement may exist. A fragment that is no step's reactant has seldom had such a start.", "Of 161 random states and tops on covered faces, a search twice as long from another seed found one lower by over 0.1 eV for 29 (18%), by 1.12 eV at most, and only a higher one for 25. It found one for 1 of the 2 that had none.", "In 14 random cases with no spin in the narrower cells, VASP's r²SCAN+rVV10 gave the saddles' heights over their two ends within 0.008 eV of this program's on average (1.0% of their mean size), and 0.04 eV at worst."], "outcome": "The top is a saddle that was converged on DFT's forces, with a negative curvature along its mode. DFT relaxations from its two sides gave the structures before and after it. Those could stop at 0.05 eV/Å, so either may be a shelf and no true minimum.", "top_above_the_reactants_eV": {"covered": {"rev-vdW-DF2": 0.45, "r²SCAN+rVV10": 0.48, "optB88-vdW": 0.52, "RPBE": 0.55, "range": "0.10 eV, 20% of their mean size (0.07 eV without RPBE)"}, "clean": {"rev-vdW-DF2": 0.09, "r²SCAN+rVV10": 0.11, "optB88-vdW": 0.12, "RPBE": 0.13}}, "top_above_the_free_molecule_eV": {"covered": {"rev-vdW-DF2": 0.23, "r²SCAN+rVV10": 0.19, "optB88-vdW": 0.29, "RPBE": 1.2, "range": "1.01 eV, 212% of their mean size (0.10 eV without RPBE)", "signs": "agree"}, "clean": {"rev-vdW-DF2": -0.25, "r²SCAN+rVV10": -0.26, "optB88-vdW": -0.25, "RPBE": 0.14}}, "top_above_the_products_eV": {"covered": {"rev-vdW-DF2": 1.05, "r²SCAN+rVV10": 1.14, "optB88-vdW": 1.05, "RPBE": 0.97, "range": "0.17 eV, 16% of their mean size (0.09 eV without RPBE)"}, "clean": {"rev-vdW-DF2": 1.39, "r²SCAN+rVV10": 1.57, "optB88-vdW": 1.49, "RPBE": 1.46}}, "reaction_energy_eV": {"covered": {"rev-vdW-DF2": -0.6, "r²SCAN+rVV10": -0.66, "optB88-vdW": -0.53, "RPBE": -0.42, "range": "0.24 eV, 43% of their mean size (0.13 eV without RPBE)", "signs": "agree"}, "clean": {"rev-vdW-DF2": -1.31, "r²SCAN+rVV10": -1.46, "optB88-vdW": -1.38, "RPBE": -1.33}}, "rise_of_the_top_from_the_clean_face_eV": {"rev-vdW-DF2": 0.48, "r²SCAN+rVV10": 0.45, "optB88-vdW": 0.54, "RPBE": 1.06, "range": "0.61 eV, 96% of their mean size (0.09 eV without RPBE)", "signs": "agree"}, "rates": {"about": "By transition-state theory, at kT/h over the highest in free energy of the top and the two sides, with no tunnelling, diffusion or count of equivalent paths. Where two fragments meet, a constant is per site, and is to be multiplied by both coverages. The adsorbate's atoms vibrate harmonically on a rigid slab, with imaginary modes and those under 50 cm⁻¹ raised to that, which understates the entropy of what is loosely bound. They leave out the layer's own vibrations and the entropy of its arrangements.", "°C": [200, 300, 400], "forward": {"rev-vdW-DF2_zero_point_change_to_the_top_eV": -0.02, "rev-vdW-DF2_prefactor_over_the_top_at_300_°C_per_s": "2.6e+12", "log10_rate_constant_per_s": {"rev-vdW-DF2": [7.8, 8.6, 9.2], "r²SCAN+rVV10": [7.5, 8.4, 9.0], "optB88-vdW": [7.0, 8.0, 8.7], "RPBE": [6.7, 7.7, 8.5], "range": [1.1, 0.9, 0.7], "range_without_RPBE": [0.8, 0.6, 0.5]}}, "backward": {"rev-vdW-DF2_zero_point_change_to_the_top_eV": 0.0, "rev-vdW-DF2_prefactor_over_the_top_at_300_°C_per_s": "3.4e+12", "log10_rate_constant_per_s": {"rev-vdW-DF2": [1.3, 3.3, 4.7], "r²SCAN+rVV10": [0.3, 2.4, 3.9], "optB88-vdW": [1.3, 3.3, 4.7], "RPBE": [2.1, 3.9, 5.2], "range": [1.8, 1.5, 1.3], "range_without_RPBE": [1.0, 0.9, 0.8]}}, "from_the_gas": {"about": "Of an ideal gas that is trapped at every collision, and then either leaves or takes this step, on 15 sites a nm². It assumes a free way to where the path begins, which may be a ready hole in the layer, so the real chance may be orders of magnitude lower.", "collisions_per_site_and_s_at_10_Pa": [13000.0, 12000.0, 11000.0], "log10_chance_per_collision_if_the_way_in_is_free": {"rev-vdW-DF2": [-5.9, -5.4, -5.0], "r²SCAN+rVV10": [-5.4, -5.0, -4.7], "optB88-vdW": [-6.5, -5.9, -5.4], "RPBE": [-16.2, -13.9, -12.3], "range": [10.8, 8.9, 7.6], "range_without_RPBE": [1.1, 0.9, 0.7]}}}, "in_rev-vdW-DF2": {"apart": {"HCl*": "Cl to 1 Rh", "Cl*": "Cl to 2 Rh", "H*": "H to 1 Rh"}, "along_the_path": {"before": {"eV_against_the_top_on_the_structures_mesh": -0.39, "parting_Cl1–H2_Å": 1.33, "bonded": "Cl to 1 Rh"}, "top": {"eV_against_the_top_on_the_structures_mesh": 0.0, "parting_Cl1–H2_Å": 2.77, "bonded": "Cl to 1 Rh and 1 Si; H to 1 Rh"}, "after": {"eV_against_the_top_on_the_structures_mesh": -1.03, "parting_Cl1–H2_Å": 4.49, "bonded": "Cl to 1 Si; H to 1 Rh"}}, "at_the_top": {"bonds_to_the_slab_Å": {"Cl1–Rh(s)": [2.44], "Cl1–Si(s)": [2.72], "H2–Rh(s)": [1.57]}, "bader_charge_e": -0.46, "bader_charges_e": {"Cl1": -0.46, "H2": 0.0}, "work_function_eV": {"the_layer_alone": 6.07, "with_it": 6.14}, "wavenumbers_cm-1": "94 150 239 441 530 2034", "to_the_nearest_spectators_Å": ["H2–Cl(l) 2.99", "Cl1–Cl(l) 3.21", "Cl1–Cl(l) 3.23"], "structure_Å": "Cl1 0.00 0.00 1.57; H2 -1.24 2.20 0.45; Rh(s) 0.58 0.30 -0.78; Si(s) 1.16 -1.92 0.04; Rh(s) -1.51 2.29 -1.10; Cl(l) -2.19 4.58 1.98; Cl(l) -2.40 -2.04 1.00; Cl(l) 2.89 1.36 2.08"}}, "notes": ["HCl* is bound differently on the clean face (no bond to the slab), so the two faces' values are of unlike states.", "In RPBE the reactant lies above the free molecule at this structure, so barriers and rates from that state mean little there."], "doubts": ["The barrier to getting through the layer from the gas has no estimate here, and may be what limits this step.", "Some of these results are doubtful; see the notes after them."], "notes_on_the_results": {"doubts": ["On a rigid slab the saddle has no imaginary mode, so its lowest one is left out of the rates."]}, "run_times": ["a search for a fragment's layers with the learned potential PET-MAD (116 atoms): 2,883 s on 16 vCPUs (AMD EPYC).", "anneals by molecular dynamics, and relaxations with a learned potential, and not DFT (110 atoms): 41 s on one shared H100.", "relaxations with a learned potential, and not DFT (110 atoms): 1 s on one shared H100.", "rev-vdW-DF2 relaxation of a slab in our DFT code, 5 runs (110 atoms): 100 to 135 s each on 16 vCPUs (AMD EPYC).", "rev-vdW-DF2 single point on a slab in our DFT code, with a search for lower electronic states, 3 runs (110 to 112 atoms): 50 to 345 s each on 16 vCPUs (AMD EPYC, Intel Xeon).", "a search for a fragment's poses with the learned potential PET-MAD (98 atoms): 160 s on 16 vCPUs (AMD EPYC).", "a search for a step's saddles with the learned potential PET-MAD, 2 runs (98 to 112 atoms): 715 to 1,826 s each on 16 vCPUs (AMD EPYC, Intel Xeon).", "a search for a fragment's poses among spectators with the learned potential PET-MAD (112 atoms): 405 s on 16 vCPUs (Intel Xeon).", "rev-vdW-DF2 search for a saddle and its ends in our DFT code, with the learned potential PET-MAD choosing the steps (112 atoms): 2,116 s on 16 vCPUs (AMD EPYC).", "r²SCAN+rVV10 single point on a slab in our DFT code, with a search for lower electronic states, 2 runs (110 to 112 atoms): 126 to 178 s each on 16 vCPUs (AMD EPYC).", "optB88-vdW single point on a slab in our DFT code, with a search for lower electronic states, 2 runs (110 to 112 atoms): 42 to 45 s each on 16 vCPUs (AMD EPYC).", "RPBE single point on a slab in our DFT code, with a search for lower electronic states, 2 runs (110 to 112 atoms): 32 to 49 s each on 16 vCPUs (AMD EPYC, Intel Xeon).", "rev-vdW-DF2 force constants of an adsorbate by finite differences in our DFT code (112 atoms): 766 s on 16 vCPUs (Intel Xeon)."]}